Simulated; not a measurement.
{"formula": "Ba3Bi2InO9", "space_group": "P-3m1", "property": "relaxed structure and formation energy", "method": {"name": "r²SCAN", "program": "dft", "known_error": "On oxides and halides in our tests, it missed measured formation enthalpies by 0.07 eV per atom and volumes by 1% on average. Its competing phases and elements may have used any of our builds. Put on one zero, their energies agreed within 0.13 meV per atom in nine of ten, but about one magnetic run in fifty ended in another state."}, "notes": ["A learned potential took the relaxation's first steps, and DFT finished it. No distortion of lower symmetry was looked for, except any that an order of spins or orbitals brings, so the crystal may be unstable against one.", "The values with spin–orbit coupling rest on a further run, with no atom moved. All the others leave it out. In our tests on four compounds of Pb, formation energies lay 0.12 eV per atom below measured enthalpies on average without the coupling, and 0.03 below with it.", "The hull is built from a list of measured and predicted phases of these elements, in the same method. Most of those were relaxed by a learned potential and then loosely by DFT, which in a few left the potential's cell as it was.", "Without spin–orbit coupling, which lowers free atoms of Tl, Pb, Bi and Po, the cohesive energy is too high.", "The states at the Fermi level are averaged over about 0.1 eV.", "A label such as Ba1 counts that element's sites, in the structure's order.", "The formation energy is relative to bcc Ba, rhombohedral Bi, tetragonal In and O₂ molecules.", "Our list of phases has no other structure of this formula, so none was compared."], "caution": "Some of these results are doubtful; see the notes after them.", "structure": {"cell": {"a": 6.048, "c": 7.417}, "sites": [["Ba", "1a", 0, 0, 0], ["Ba", "2d", "1/3", "2/3", 0.338], ["Bi", "2d", "1/3", "2/3", 0.8274], ["In", "1b", 0, 0, 0.5], ["O", "3e", 0.5, 0, 0], ["O", "6i", 0.1667, 0.8333, 0.6678]], "relaxed_in": "r²SCAN", "before_relaxation": {"source": "a calculated one from the Alexandria database", "space_group": "P-3m1", "cell": {"a": 6.134, "c": 7.523}, "sites": [["Ba", "1a", 0, 0, 0], ["Ba", "2d", "1/3", "2/3", 0.3379], ["Bi", "2d", "1/3", "2/3", 0.8272], ["In", "1b", 0, 0, 0.5], ["O", "3e", 0.5, 0, 0], ["O", "6i", 0.1663, 0.8337, 0.6672]]}}, "values": {"formation_energy_eV_per_atom": -2.09, "energy_above_hull_meV_per_atom": 0, "cohesive_energy_eV_per_atom": 4.67, "band_gap_eV": 0.0, "states_at_fermi_level_per_eV_per_atom": 0.06, "unenhanced_sommerfeld_coefficient_mJ_per_K2_per_mol_of_atoms": 0.13, "density_g_per_cm3": 7.7, "volume_Å3_per_atom": 15.66, "magnetic_order": "none", "formation_energy_with_spin_orbit_eV_per_atom": -2.026, "band_gap_with_spin_orbit_eV": 0.0, "states_at_fermi_level_with_spin_orbit_per_eV_per_atom": 0.06, "dimensions_of_bonding": 3, "is_polar": false, "nearest_neighbours_Å": {"Bi–O": 2.11, "In–O": 2.14, "Ba–O": 3.01}, "neighbours": {"Ba1": "12 O at 3.02 Å [BaO₁₂ cuboctahedron]", "Ba2": "12 O (3 at 3.01, 6 at 3.02 and 3 at 3.06 Å) [BaO₁₂ cuboctahedron]", "Bi": "6 O (3 at 2.11 and 3 at 2.17 Å) [BiO₆ octahedron]", "In": "6 O at 2.14 Å [InO₆ octahedron]", "O1": "2 Bi at 2.17 Å (180° apart) and 4 Ba (2 at 3.02 and 2 at 3.06 Å)", "O2": "1 Bi at 2.11 Å, 1 In at 2.14 Å (Bi–O–In 179°) and 4 Ba (1 at 3.01 and 3 at 3.02 Å)"}, "shortest_distances_of_other_pairs_Å": {"Ba–Bi": 3.63, "Ba–In": 3.69}, "lowest_mixture_of_other_formulas": [{"formula": "Ba2BiInO6", "space_group": "Pn-3", "share_of_atoms": 0.667, "formation_energy_eV_per_atom": -2.137, "structure_is_from": "the Materials Project"}, {"formula": "BaBiO3", "space_group": "C2/m", "share_of_atoms": 0.333, "formation_energy_eV_per_atom": -1.995, "structure_is_from": "the Materials Project"}], "energy_above_that_mixture_meV_per_atom": -1}, "notes_on_the_results": {"notes": ["Through its 12 O, Ba1 shares faces with 6 Ba, 6 Bi and 2 In, and corners with 12 Ba. Through its 12 O, Ba2 shares faces with 6 Ba, 5 Bi and 3 In, and corners with 12 Ba. Through its 6 O, Bi shares faces with 8 Ba, and corners with 3 Bi (Bi–O–Bi 180°) and 3 In. Through its 6 O, In shares faces with 8 Ba, and corners with 6 Bi.", "The relaxed crystal is itself among the listed phases, one from Alexandria.", "No moments survive from a start with parallel spins.", "By the formula's charges, its Bi has a partly filled s shell, so in the real crystal those ions may split into two valences and open a gap. In our tests BaBiO₃, SrBiO₃ and BiO₂ were metals with one Bi site, but had gaps in lower forms with two."]}, "run_times": {"relaxation_and_ground_state": ["The learned potential PET-MAD, first guess at the structure, which DFT may not use (15 atoms): 19 s on 4 vCPUs (Intel Xeon).", "r²SCAN single point, 3 runs (15 atoms): from 9 s (100 k-points, light settings) to 15 s (100 k-points, spin-polarised, light settings) on 4 vCPUs (AMD EPYC), summing to 35 s.", "r²SCAN single point (15 atoms, 448 k-points): 10 s on 16 vCPUs (AMD EPYC).", "r²SCAN relaxation (15 atoms, 144 k-points, 4 steps): 15 s on 16 vCPUs (AMD EPYC).", "r²SCAN single point with band energies (15 atoms, 243 k-points, bands at 117 k-points): 13 s on 16 vCPUs (AMD EPYC).", "r²SCAN single point with density of states (15 atoms, 100 k-points, 800-point k-mesh for the density of states): 16 s on 16 vCPUs (AMD EPYC).", "r²SCAN+SOC single point with density of states (15 atoms, 100 k-points, 800-point k-mesh for the density of states): 30 s on 16 vCPUs (AMD EPYC).", "Together these used 26 vCPU-minutes."]}}